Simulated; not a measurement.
{"formula": "Pt2Cu5Al", "space_group": "Pbam", "property": "orbital make-up of the electronic states", "method": {"name": "r²SCAN, with Löwdin's projections of the states", "program": "our DFT code", "known_error": "In our tests on 61 crystals, our DFT code and VASP agreed within 0.05 eV on a centre and 1 point on a share nine times in ten, but another choice of orbitals often changes a share by 10 to 60% of itself, and typically moves a centre by 0.1 eV, or by 0.3 for an early metal's d and 0.7 for a metal's p."}, "notes": ["Our DFT code projects the states on free atoms' orbitals, made orthogonal by Löwdin's method, and our own script averages over energy, so counts and shares are approximate.", "A shell's centre is the mean energy of the middle 80% of its filled states, over all its element's atoms, and its marks are the means around their 10% and 90% points. Its count includes its share of the bonds, so a formally empty shell has one too.", "Energies are from the Fermi level, and states are counted down to −12 eV, or −17 for Al 3p. A shell may have gaps between its marks, so its centre is a mean and needn't be a level. Weight in a distant band can pull a mark far out, and the centre too.", "Densities of states are of both spins, and are converged to about 5%, except beside narrow peaks and in dips. Those at the Fermi level are averaged over about 0.1 eV, so beside a steep edge they take in its tail.", "These states are calculated without spin–orbit coupling, which would split Pt 5d."], "caution": "Some of these results are doubtful; see the notes after them.", "values": {"filled_shells": {"Pt 5d": {"electrons_per_atom": 9.2, "centre_eV": -3.84, "lower_mark_eV": -5.9, "upper_mark_eV": -1.5}, "Cu 3d": {"electrons_per_atom": 9.8, "centre_eV": -2.97, "lower_mark_eV": -4.7, "upper_mark_eV": -1.7}, "Al 3p": {"electrons_per_atom": 2.4, "centre_eV": -4.77, "lower_mark_eV": -7.7, "upper_mark_eV": -1.0}}, "states_at_the_fermi_level_per_eV_per_atom": 0.24, "mean_states_per_eV_per_atom_in_ranges_from_the_fermi_level": {"−1.5 to 0 eV": 0.47, "−0.3 to 0 eV": 0.23, "0 to 0.3 eV": 0.26, "0 to 1.5 eV": 0.29}, "shares_at_the_fermi_level_percent": {"Cu 3d": 22, "Pt 5d": 21, "Al 3p": 15, "the rest": 42}, "states_at_the_fermi_level_per_eV_per_atom_of_its_element": {"Pt 5d": 0.19, "Cu 3d": 0.083, "Al 3p": 0.29}}, "structure": {"cell": {"a": 5.261, "b": 10.501, "c": 3.682}, "sites": [["Pt", "4g", 0.2294, 0.3807, 0], ["Cu", "2b", 0, 0, 0.5], ["Cu", "4g", 0.2277, 0.131, 0], ["Cu", "4h", 0.0204, 0.7507, 0.5], ["Al", "2d", 0, 0.5, 0.5]], "relaxed_in": "r²SCAN", "starting_structure": "a calculated one from the Alexandria database"}, "ground_state": {"method": "r²SCAN", "program": "our DFT code", "energy_above_hull_meV_per_atom": 9, "magnetic_order": "none"}, "notes_on_the_results": {"notes": ["Within 1.5 eV of the Fermi level the density of states, per eV and atom and averaged over about 0.1 eV, is highest (1.42) at the lower end of that range. Within 1.5 eV of the Fermi level it is lowest (0.21) at −0.35 eV.", "The rest of the states lies in shells that aren't named, such as most elements' outer s, or in no orbital, as between the atoms. At the Fermi level it is so large that the named shells are a poor description. Most metals' empty p shells aren't projected on, so their neighbours' counts and shares take in part of that weight."]}, "run_times": {"this_property": ["Our DFT code, r²SCAN single point with density of states (16 atoms, 280 k-points, 1,638-point k-mesh for the density of states): 2.0 min on 16 vCPUs (Intel Xeon)."]}}